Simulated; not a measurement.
{"formula": "C20H24F6N6O2Si", "space_group": "P-1", "property": "band gap under pressure", "method": {"name": "r²SCAN+rVV10, from cells of slightly less and more volume with the shape and atoms relaxed, at 0 K", "program": "dft", "known_error": "In our tests of r²SCAN on nine mostly stiff crystals without moments, the gap's dE/d ln V was on average 1.0 eV from the measured one and its dE/dP 7 meV per GPa, though a soft crystal's error per GPa can be many times that."}, "notes": ["Its molecules, chains or layers are only weakly bound to one another, so the modulus, and any slope per GPa, is rough.", "The remaining notes are on the crystal's structure and ground state.", "In a crystal of molecules, the gap in r²SCAN+rVV10 was typically 35 to 45% narrower than by G₀W₀ in our tests."], "caution": "Some of these results are doubtful; see the notes after them.", "structure": {"cell": {"a": 6.96, "b": 9.031, "c": 9.649, "alpha": 117.75, "beta": 97.51, "gamma": 100.19}, "sites": [["N", "2i", 0.1749, 0.9953, 0.3929], ["N", "2i", 0.1919, 0.7855, 0.4698], ["N", "2i", 0.3745, 0.1204, 0.6541], ["H", "2i", -0.0087, 0.3551, 0.2705], ["H", "2i", 0.0612, 0.2668, 0.8766], ["H", "2i", 0.1107, 0.0176, 0.3049], ["H", "2i", 0.1502, 0.5743, 0.9344], ["H", "2i", 0.2152, 0.6051, 0.5377], ["H", "2i", 0.2745, 0.3076, 0.4315], ["H", "2i", 0.2845, 0.8856, 0.5798], ["H", "2i", 0.333, 0.8901, 0.8503], ["H", "2i", 0.3672, 0.4631, 0.0833], ["H", "2i", 0.4526, 0.7625, 0.1146], ["H", "2i", 0.4441, 0.0802, 0.1568], ["H", "2i", 0.4909, 0.573, 0.6896], ["Si", "1a", 0, 0, 0], ["C", "2i", 0.0052, 0.3026, 0.7894], ["C", "2i", 0.0237, 0.488, 0.2958], ["C", "2i", 0.0534, 0.4709, 0.8196], ["C", "2i", 0.1227, 0.8288, 0.36], ["C", "2i", 0.1462, 0.6201, 0.4397], ["C", "2i", 0.2997, 0.1405, 0.5314], ["C", "2i", 0.3386, 0.3007, 0.5363], ["C", "2i", 0.4589, 0.4446, 0.6769], ["C", "2i", 0.4628, 0.5747, 0.1936], ["C", "2i", 0.4912, 0.2611, 0.789], ["O", "2i", 0.4204, 0.8514, 0.7782], ["F", "2i", 0.0164, 0.9116, 0.8034], ["F", "2i", 0.1927, 0.9211, 0.041], ["F", "2i", 0.1676, 0.1841, 0.0462]], "relaxed_in": "r²SCAN+rVV10", "starting_structure": "a measured one from the Crystallography Open Database"}, "values": {"gap_slope_with_pressure_meV_per_GPa": -59.1, "gap_slope_with_log_volume_eV": 1.05, "least_direct_gap_slope_with_log_volume_eV": 0.85, "hydrostatic_bulk_modulus_GPa": 17.8}, "ground_state": {"method": "r²SCAN+rVV10", "program": "dft", "energy_above_hull_meV_per_atom": 182, "band_gap_eV": 2.93, "magnetic_order": "none"}, "notes_on_the_results": {"notes": ["With 2% less and more volume (steps of 0.02 in ln V), and the shape and atoms relaxed, the pressure changes by +0.39 and −0.33 GPa, which is a bulk modulus of 17.8 GPa. Each 1% of volume changes a by 0.49%, b by 0.22% and c by 0.34%, and the angles too.", "The r²SCAN+rVV10 gap changes by −21 meV when squeezed and by +21 meV when stretched, so dE/d ln V is 1.05 eV and dE/dP is −59.1 meV per GPa.", "The least direct gap changes by −17 meV when squeezed and by +17 meV when stretched, so its dE/d ln V is 0.85 eV and its dE/dP is −47.5 meV per GPa.", "A slope of under 1 eV in the volume is within the method's error, so even its sign is unsure."]}, "run_times": {"this_property": ["r²SCAN+rVV10 relaxation in a fixed cell, 11 runs (59 atoms, 80 k-points): from 17 s (1 step) to 2.5 min (10 steps) on 16 vCPUs, summing to 17 min.", "r²SCAN+rVV10 single point with band energies, 3 runs (59 atoms, 24 k-points): from 12 s (bands at 82 k-points) to 28 s (bands at 67 k-points) on 16 vCPUs, summing to 53 s.", "Together these used 4.8 vCPU-hours."]}}